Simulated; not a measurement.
{"material": "amorphous Si₀.₇Ti₀.₃O₂ on monolayer MoS₂", "family": "amorphous insulators on monolayer channels", "design": {"channel": "MoS2", "host": "Si", "guest": "Ti", "share": 0.3, "nitrogen": 0}, "what": "one periodic stack of amorphous Si₀.₇Ti₀.₃O₂ and monolayer MoS₂, with two interfaces", "formula": "Mo12Ti12H8O84S24Si28", "method": "A stack is periodic, with one perfect trigonal prismatic sheet of 12 formula units between the two faces of a film of the insulator. The film was melted and quenched alone by the learned potential PET-MAD, with every mass set to 25 u, and four hydrogens on each face, which extra anions balance (two H₂O in an oxide). Restraints kept it within 21 Å, the anions apart, and each hydrogen on an anion near its face. That potential, with D3's dispersion, laid the sheet on the film and set the stack's height. Then r²SCAN+rVV10 relaxed its atoms for up to about eight steps at Γ, and r²SCAN at one other k-point lined up the sheet and the film's middle by the potentials at their atoms. The insulator's edges are medians over 6 cells of the glass alone, which PET-MAD quenched and r²SCAN relaxed. They are from PBE0 with 1/ε∞ of exact exchange, in one snapshot of PET-MAD's zero-point and 300 K vibrations. The sheet is cut from the 2H crystal, as r²SCAN+rVV10 relaxes that. Its edges are the free sheet's in HSE06, each moved as spin–orbit coupling moves r²SCAN's. The code is our DFT code, but for the crystal, the spin–orbit shifts and the glass's ε∞, which are VASP's.", "check_against_measurements": {"summary": "This method failed its check, against 20 barriers for holes by photoemission on MoS₂ and WS₂ of one or more layers. A change of insulator was 1.31 eV off (root mean square), where 0.5 was allowed and predicting no change gives 1.28. The values were 1.0 eV off, and the worst, one each of TiO₂ and ZnO, 2.5 eV. Three changes of channel on silica were 0.95 eV off, against 0.57. Six conduction edges by internal photoemission were from 0.4 eV too low to 1.4 eV too high. These figures are from before hydrogen was tethered to the anions in the melt. The channel's gap, which the barrier for electrons subtracts, is unchecked, as are the density, the permittivity and the bonds.", "properties": {}}, "caveats": ["The barriers rest on the dipoles of the film's faces, which the potential and the assumed amount of hydrogen set, and the standard errors leave that out. The potential feels no long-range field, and nothing keeps a film unpolarised. So a stack's barriers are for the film's middle, between faces whose own can differ by 2 eV. An insulator that is grown on a sheet may meet it quite differently, and its screening of the sheet's gap isn't included.", "A stack has a gap if r²SCAN gives it over 0.3 eV at its one k-point. The others are averaged in, and the mean is unsound if they are the majority.", "By our own rule, a cell is partly crystallised if its cations' strongest Bragg peak is over half a perfect crystal's. Glassy ones have 0.15 to 0.4 of it, and some lie between.", "The hybrid's gaps of these glasses can miss those of real films by about 2 eV either way. Silica's is 9.9 eV against a measured 8.9 (Afanas'ev and Stesmans, 2000).", "The quick quench leaves defects in some films, such as molecules of water, or silicon with under four anions."], "against_photoemission": "This very pair wasn't compared. In the check's SiO₂ on monolayer MoS₂, the insulator's conduction edge over the channel's valence edge is 1.41 eV above one group's measured value. In the check's SiO₂ on multilayer MoS₂, the insulator's conduction edge over the channel's valence edge is 0.97 eV above one group's measured value. This design may miss by another amount.", "this_stack": {"electron_barrier_ev": 1.771, "hole_barrier_ev": 3.353, "r2scan_gap_at_one_k_point_ev": 1.831}, "mean_of_all_stacks": {"electron_barrier_ev": 1.43, "hole_barrier_ev": 3.693, "percent_with_a_gap": 100.0}, "partly_crystallised": false, "strongest_bragg_peak_of_the_cations": 0.204, "closest_pair_across_without_hydrogen": {"atoms": "S–O", "angstrom": 3.0}, "hydrogens_on_no_anion": 0, "oxygens_with_two_or_more_hydrogens": 1, "silicons_with_under_four_anions": 0, "quench_ps": 14.1, "structure_from_learned_potential": {"lattice_angstrom": [[11.0, 0.0, 0.0], [-5.5, 9.526, 0.0], [0.0, 0.0, 27.058]], "sites_fractional": [["Mo", 0.1661, 0.6594, 0.0527], ["S", 0.8332, 0.3267, 0.9955], ["S", 0.8321, 0.3262, 0.1102], ["Mo", 0.3327, 0.9922, 0.0526], ["S", 0.9988, 0.6599, 0.9958], ["S", 0.9996, 0.6604, 0.1103], ["Mo", 0.1654, 0.1585, 0.0523], ["S", 0.8323, 0.8257, 0.9955], ["S", 0.8327, 0.8265, 0.1104], ["Mo", 0.3328, 0.4929, 0.0534], ["S", 0.9984, 0.1594, 0.9952], ["S", 0.9994, 0.1591, 0.1101], ["Mo", 0.4994, 0.8262, 0.0529], ["S", 0.1668, 0.4919, 0.9961], ["S", 0.1656, 0.493, 0.1106], ["Mo", 0.4999, 0.3255, 0.0529], ["S", 0.1653, 0.9916, 0.9952], ["S", 0.166, 0.9933, 0.1099], ["Mo", 0.6659, 0.6594, 0.053], ["S", 0.3335, 0.3272, 0.9955], ["S", 0.3315, 0.3243, 0.1098], ["Mo", 0.8319, 0.9922, 0.0527], ["S", 0.4983, 0.6597, 0.9961], ["S", 0.4997, 0.6601, 0.1107], ["Mo", 0.6661, 0.1594, 0.0527], ["S", 0.3328, 0.8255, 0.9951], ["S", 0.3333, 0.8259, 0.1097], ["Mo", 0.833, 0.4929, 0.053], ["S", 0.4999, 0.1593, 0.9952], ["S", 0.4993, 0.159, 0.1102], ["Mo", 0.9989, 0.8262, 0.0529], ["S", 0.6668, 0.4928, 0.9958], ["S", 0.6665, 0.4928, 0.1103], ["Mo", 0.9989, 0.3259, 0.053], ["S", 0.6656, 0.9925, 0.9953], ["S", 0.6658, 0.9935, 0.1101], ["Ti", 0.4937, 0.699, 0.3568], ["Ti", 0.3829, 0.6376, 0.5894], ["Si", 0.5394, 0.0526, 0.798], ["Ti", 0.8705, 0.0908, 0.6407], ["O", 0.4521, 0.5558, 0.5474], ["O", 0.3441, 0.2635, 0.5324], ["O", 0.4544, 0.6739, 0.8437], ["O", 0.2102, 0.804, 0.3926], ["Si", 0.6796, 0.3854, 0.7218], ["Si", 0.4305, 0.0159, 0.6977], ["Si", 0.9157, 0.3762, 0.7717], ["O", 0.0388, 0.518, 0.4519], ["O", 0.7704, 0.5568, 0.7176], ["Si", 0.6688, 0.2015, 0.6388], ["O", 0.3015, 0.3036, 0.2863], ["O", 0.6598, 0.0382, 0.304], ["O", 0.2221, 0.2735, 0.4096], ["Ti", 0.9087, 0.903, 0.56], ["Si", 0.2888, 0.8478, 0.5274], ["O", 0.2224, 0.0728, 0.4598], ["O", 0.6153, 0.4543, 0.5333], ["O", 0.5548, 0.8063, 0.4101], ["O", 0.2061, 0.1915, 0.8771], ["Ti", 0.7483, 0.1183, 0.5297], ["O", 0.1237, 0.5921, 0.8998], ["O", 0.0877, 0.0299, 0.5415], ["O", 0.4732, 0.308, 0.3872], ["O", 0.5059, 0.0802, 0.6453], ["O", 0.2617, 0.2224, 0.7833], ["O", 0.7358, 0.0736, 0.3976], ["Ti", 0.884, 0.6989, 0.6594], ["O", 0.7491, 0.322, 0.7609], ["O", 0.524, 0.3404, 0.7426], ["O", 0.4425, 0.7279, 0.7488], ["O", 0.9814, 0.4972, 0.7308], ["Si", 0.6436, 0.0984, 0.3566], ["O", 0.9708, 0.046, 0.4352], ["Ti", 0.0103, 0.9411, 0.3146], ["O", 0.2771, 0.8947, 0.2099], ["O", 0.5703, 0.3698, 0.2956], ["O", 0.1166, 0.9686, 0.2605], ["O", 0.2196, 0.5898, 0.6926], ["O", 0.9366, 0.6965, 0.4249], ["O", 0.7827, 0.1758, 0.6673], ["Si", 0.4354, 0.3087, 0.259], ["O", 0.1274, 0.765, 0.5073], ["O", 0.4483, 0.4504, 0.4614], ["O", 0.8758, 0.2681, 0.496], ["O", 0.978, 0.0907, 0.6931], ["Si", 0.611, 0.3641, 0.3524], ["O", 0.9535, 0.4455, 0.8265], ["O", 0.8084, 0.9995, 0.5699], ["Si", 0.0776, 0.401, 0.5971], ["O", 0.8644, 0.5025, 0.522], ["O", 0.3629, 0.7427, 0.3361], ["O", 0.4162, 0.5098, 0.369], ["O", 0.9329, 0.855, 0.62], ["O", 0.4605, 0.1444, 0.8086], ["Si", 0.8347, 0.6839, 0.3801], ["O", 0.9493, 0.7126, 0.8124], ["O", 0.9978, 0.2856, 0.7693], ["O", 0.8751, 0.9907, 0.307], ["O", 0.7261, 0.5198, 0.3699], ["O", 0.7111, 0.9215, 0.2256], ["O", 0.3377, 0.0806, 0.7203], ["O", 0.08, 0.4662, 0.543], ["Si", 0.2729, 0.9896, 0.2547], ["Ti", 0.1086, 0.2458, 0.8118], ["Si", 0.7174, 0.933, 0.285], ["O", 0.0051, 0.2355, 0.5998], ["O", 0.042, 0.6943, 0.6681], ["O", 0.4324, 0.8946, 0.8177], ["O", 0.9216, 0.7556, 0.3294], ["Si", 0.6148, 0.7102, 0.8523], ["Si", 0.1341, 0.105, 0.4189], ["O", 0.9472, 0.1088, 0.8406], ["Si", 0.114, 0.5204, 0.8464], ["O", 0.4852, 0.404, 0.2092], ["O", 0.791, 0.9535, 0.7682], ["O", 0.6188, 0.6286, 0.9019], ["Ti", 0.8263, 0.6896, 0.7737], ["O", 0.2191, 0.6379, 0.8073], ["O", 0.3294, 0.7661, 0.5678], ["Si", 0.3756, 0.723, 0.6951], ["O", 0.3718, 0.8415, 0.4772], ["Si", 0.7761, 0.5675, 0.5479], ["O", 0.243, 0.4758, 0.6098], ["Si", 0.2458, 0.0959, 0.5201], ["O", 0.6185, 0.7748, 0.3059], ["Si", 0.9603, 0.4383, 0.5031], ["Si", 0.0652, 0.5622, 0.6812], ["O", 0.6938, 0.0941, 0.8212], ["Ti", 0.5408, 0.9514, 0.4507], ["Si", 0.3873, 0.7342, 0.8042], ["Si", 0.3894, 0.3855, 0.4078], ["O", 0.6671, 0.6584, 0.8057], ["O", 0.7645, 0.7759, 0.3972], ["O", 0.3878, 0.1499, 0.242], ["Ti", 0.7829, 0.9403, 0.4237], ["O", 0.4633, 0.7104, 0.6488], ["O", 0.7041, 0.9456, 0.482], ["O", 0.3118, 0.9443, 0.3069], ["O", 0.1612, 0.4009, 0.8499], ["O", 0.8907, 0.8212, 0.7184], ["O", 0.8233, 0.7285, 0.5299], ["O", 0.7101, 0.8799, 0.8595], ["O", 0.4812, 0.9949, 0.3808], ["O", 0.0021, 0.4567, 0.6349], ["O", 0.671, 0.2555, 0.3554], ["O", 0.5955, 0.0937, 0.4917], ["O", 0.7958, 0.5806, 0.6079], ["O", 0.6763, 0.3368, 0.6651], ["Si", 0.3338, 0.8668, 0.3529], ["Ti", 0.0939, 0.7025, 0.4438], ["Si", 0.4612, 0.4284, 0.5202], ["O", 0.1233, 0.0285, 0.3664], ["O", 0.3189, 0.0059, 0.5396], ["Si", 0.3888, 0.1982, 0.7649], ["O", 0.7405, 0.9114, 0.669], ["O", 0.3423, 0.8501, 0.6897], ["O", 0.7084, 0.2011, 0.5807], ["O", 0.5521, 0.048, 0.7383], ["Si", 0.8477, 0.9438, 0.7141], ["Si", 0.786, 0.0135, 0.8225], ["H", 0.7443, 0.0032, 0.2051], ["H", 0.3194, 0.3748, 0.3106], ["H", 0.1963, 0.8032, 0.2055], ["H", 0.5352, 0.5039, 0.2137], ["H", 0.2228, 0.2504, 0.9056], ["H", 0.0962, 0.6626, 0.898], ["H", 0.2962, 0.2041, 0.8674], ["H", 0.6944, 0.6087, 0.9026]]}, "structure_after_r2scan": {"lattice_angstrom": [[11.0, 0.0, 0.0], [-5.5, 9.526, 0.0], [0.0, 0.0, 27.058]], "sites_fractional": [["Mo", 0.1484, 0.6183, 0.0558], ["S", 0.8156, 0.2861, 0.9981], ["S", 0.8146, 0.2858, 0.1137], ["Mo", 0.3149, 0.9523, 0.0561], ["S", 0.9815, 0.6197, 0.9986], ["S", 0.9819, 0.619, 0.1136], ["Mo", 0.1479, 0.1187, 0.0561], ["S", 0.8151, 0.786, 0.9985], ["S", 0.815, 0.7861, 0.114], ["Mo", 0.3148, 0.4521, 0.0568], ["S", 0.9815, 0.119, 0.9983], ["S", 0.9816, 0.1189, 0.1139], ["Mo", 0.4813, 0.7854, 0.0561], ["S", 0.149, 0.4514, 0.9986], ["S", 0.1479, 0.4522, 0.1141], ["Mo", 0.4815, 0.2855, 0.056], ["S", 0.1482, 0.9523, 0.9983], ["S", 0.1484, 0.9526, 0.1138], ["Mo", 0.6483, 0.6195, 0.0562], ["S", 0.3145, 0.2861, 0.9985], ["S", 0.3145, 0.2843, 0.1138], ["Mo", 0.8151, 0.9525, 0.0561], ["S", 0.4803, 0.6185, 0.999], ["S", 0.4819, 0.6195, 0.1142], ["Mo", 0.6483, 0.1196, 0.0558], ["S", 0.3151, 0.7855, 0.9982], ["S", 0.3144, 0.7846, 0.1133], ["Mo", 0.8149, 0.4523, 0.0559], ["S", 0.4812, 0.1189, 0.9982], ["S", 0.4817, 0.1191, 0.1137], ["Mo", 0.9816, 0.7862, 0.0563], ["S", 0.6482, 0.4529, 0.9983], ["S", 0.6486, 0.4522, 0.1136], ["Mo", 0.9817, 0.2856, 0.0562], ["S", 0.6482, 0.9522, 0.9983], ["S", 0.6481, 0.9532, 0.1135], ["Ti", 0.498, 0.7172, 0.354], ["Ti", 0.3926, 0.6495, 0.5899], ["Si", 0.5406, 0.0598, 0.796], ["Ti", 0.8792, 0.1041, 0.6387], ["O", 0.4662, 0.5691, 0.5493], ["O", 0.3584, 0.2788, 0.5323], ["O", 0.4521, 0.6823, 0.8446], ["O", 0.217, 0.8208, 0.3924], ["Si", 0.681, 0.3931, 0.7189], ["Si", 0.4352, 0.0219, 0.6953], ["Si", 0.9151, 0.3802, 0.7686], ["O", 0.0533, 0.5321, 0.4502], ["O", 0.7713, 0.5646, 0.7144], ["Si", 0.677, 0.2089, 0.6376], ["O", 0.287, 0.2975, 0.2925], ["O", 0.6657, 0.054, 0.3053], ["O", 0.228, 0.2912, 0.4101], ["Ti", 0.9219, 0.9157, 0.5583], ["Si", 0.3004, 0.8604, 0.5268], ["O", 0.2332, 0.0897, 0.4598], ["O", 0.6289, 0.4697, 0.5291], ["O", 0.5674, 0.8271, 0.4062], ["O", 0.201, 0.1903, 0.8725], ["Ti", 0.7623, 0.1302, 0.5281], ["O", 0.119, 0.5782, 0.9002], ["O", 0.1028, 0.0449, 0.5424], ["O", 0.4794, 0.3266, 0.3887], ["O", 0.5156, 0.0836, 0.6433], ["O", 0.2621, 0.2281, 0.7789], ["O", 0.7427, 0.095, 0.3986], ["Ti", 0.8896, 0.7077, 0.6576], ["O", 0.7486, 0.3288, 0.7582], ["O", 0.5254, 0.349, 0.7392], ["O", 0.4411, 0.7343, 0.7494], ["O", 0.9797, 0.5014, 0.7277], ["Si", 0.6494, 0.1166, 0.3572], ["O", 0.9811, 0.0641, 0.4353], ["Ti", 0.02, 0.9568, 0.3163], ["O", 0.2976, 0.9185, 0.2119], ["O", 0.5673, 0.3886, 0.2962], ["O", 0.1203, 0.98, 0.2607], ["O", 0.2214, 0.596, 0.6921], ["O", 0.9423, 0.7042, 0.4262], ["O", 0.7935, 0.1896, 0.6675], ["Si", 0.4264, 0.3255, 0.2623], ["O", 0.1381, 0.7775, 0.5074], ["O", 0.4526, 0.4693, 0.4617], ["O", 0.8871, 0.2811, 0.4941], ["O", 0.9819, 0.0974, 0.6913], ["Si", 0.6133, 0.3815, 0.3522], ["O", 0.9538, 0.4484, 0.8236], ["O", 0.8199, 0.0109, 0.5678], ["Si", 0.0872, 0.4135, 0.5952], ["O", 0.878, 0.5156, 0.5204], ["O", 0.3695, 0.7647, 0.3338], ["O", 0.4221, 0.5295, 0.3691], ["O", 0.9408, 0.8656, 0.6184], ["O", 0.4625, 0.1529, 0.805], ["Si", 0.8439, 0.6981, 0.381], ["O", 0.9401, 0.7114, 0.809], ["O", 0.9951, 0.2883, 0.7652], ["O", 0.8805, 0.004, 0.3159], ["O", 0.7324, 0.5358, 0.3693], ["O", 0.7635, 0.9718, 0.2291], ["O", 0.3435, 0.0895, 0.7162], ["O", 0.0933, 0.4787, 0.5408], ["Si", 0.2804, 0.0099, 0.2551], ["Ti", 0.1087, 0.2494, 0.8073], ["Si", 0.7318, 0.9552, 0.2875], ["O", 0.0137, 0.2476, 0.5972], ["O", 0.048, 0.7046, 0.6668], ["O", 0.4328, 0.9037, 0.817], ["O", 0.9343, 0.7715, 0.331], ["Si", 0.6125, 0.7166, 0.8516], ["Si", 0.1449, 0.1228, 0.4192], ["O", 0.948, 0.113, 0.8368], ["Si", 0.1132, 0.5217, 0.8445], ["O", 0.4572, 0.4371, 0.2185], ["O", 0.7873, 0.9579, 0.7648], ["O", 0.619, 0.6379, 0.9014], ["Ti", 0.8179, 0.6944, 0.7711], ["O", 0.2174, 0.6481, 0.8079], ["O", 0.3404, 0.7792, 0.5679], ["Si", 0.3768, 0.7294, 0.6953], ["O", 0.3819, 0.8515, 0.4765], ["Si", 0.7885, 0.5804, 0.5456], ["O", 0.2512, 0.4875, 0.6097], ["Si", 0.2597, 0.1114, 0.5199], ["O", 0.6262, 0.7932, 0.3042], ["Si", 0.9736, 0.4516, 0.5011], ["Si", 0.0682, 0.5701, 0.6794], ["O", 0.6956, 0.102, 0.8189], ["Ti", 0.5513, 0.9651, 0.4501], ["Si", 0.3857, 0.7422, 0.8047], ["Si", 0.3948, 0.4049, 0.4078], ["O", 0.6601, 0.6617, 0.8044], ["O", 0.7767, 0.7922, 0.3988], ["O", 0.3893, 0.172, 0.2422], ["Ti", 0.7948, 0.9589, 0.4211], ["O", 0.4683, 0.7183, 0.6501], ["O", 0.7141, 0.9577, 0.4801], ["O", 0.3221, 0.9718, 0.3084], ["O", 0.1648, 0.4054, 0.8442], ["O", 0.8884, 0.827, 0.7155], ["O", 0.8384, 0.742, 0.528], ["O", 0.7101, 0.8865, 0.8565], ["O", 0.488, 0.0125, 0.3818], ["O", 0.0088, 0.4689, 0.6318], ["O", 0.6727, 0.2721, 0.3539], ["O", 0.6065, 0.1056, 0.4918], ["O", 0.8034, 0.5893, 0.6059], ["O", 0.6785, 0.3431, 0.6624], ["Si", 0.341, 0.8875, 0.3529], ["Ti", 0.1033, 0.7157, 0.4437], ["Si", 0.473, 0.4439, 0.5195], ["O", 0.1353, 0.0437, 0.3674], ["O", 0.3327, 0.02, 0.538], ["Si", 0.3905, 0.2057, 0.7612], ["O", 0.7451, 0.9233, 0.6649], ["O", 0.3435, 0.8559, 0.688], ["O", 0.7211, 0.2092, 0.58], ["O", 0.5544, 0.0518, 0.7365], ["Si", 0.8477, 0.9509, 0.7112], ["Si", 0.786, 0.0195, 0.8196], ["H", 0.7015, 0.9778, 0.2053], ["H", 0.2846, 0.3791, 0.3041], ["H", 0.2254, 0.8227, 0.2073], ["H", 0.5537, 0.507, 0.2124], ["H", 0.2057, 0.2389, 0.9029], ["H", 0.0802, 0.6391, 0.9037], ["H", 0.2957, 0.2122, 0.8651], ["H", 0.6922, 0.6143, 0.9021]]}, "definitions": "The barrier for holes is the channel's valence edge less the insulator's, and that for electrons is the insulator's conduction edge less the channel's. By our own rule, the glass's valence edge passes over one filled level for every 20 anions, which in oxides usually puts it 0.2 to 0.7 eV under the highest, and with nitrogen can put it further. Its conduction edge passes over up to as many empty levels that are spread over fewer than ten atoms.", "run_times": ["r²SCAN and HSE06 on the channel in our DFT code, 2 runs (3 to 12 atoms): 8 to 30 s each on 16 vCPUs (AMD EPYC, Intel Xeon).", "melt, quench and vibrations of the glass with PET-MAD, 6 runs (111 atoms): 951 to 2,157 s each on 4 vCPUs (AMD EPYC, Intel Xeon).", "r²SCAN relaxation of the glass in our DFT code, 6 runs (111 atoms): 108 to 285 s each on 16 vCPUs (AMD EPYC).", "levels of the glass in our DFT code, once with HSE06 and twice with dielectric-dependent PBE0, 6 runs (111 atoms): 272 to 908 s each on 16 vCPUs (AMD EPYC, Intel Xeon).", "melt and quench of the film with PET-MAD, 16 runs (132 atoms): 1,597 to 3,472 s each on 4 vCPUs (AMD EPYC).", "relaxation of the sheet on the film with PET-MAD and D3, 16 runs (168 atoms): 308 to 651 s each on 4 vCPUs (AMD EPYC).", "r²SCAN+rVV10 relaxation of the stack in our DFT code, 16 runs (168 atoms): 65 to 126 s each on 16 vCPUs (AMD EPYC)."]}